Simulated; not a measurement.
{"formula": "CrSn3(PO4)6", "space_group": "R3", "property": "relaxed structure and formation energy", "method": {"name": "r²SCAN", "program": "dft", "known_error": "On oxides and halides in our tests, it missed measured formation enthalpies by 0.07 eV per atom and volumes by 1% on average. Its competing phases and elements may have used any of our builds. Put on one zero, their energies agreed within 0.13 meV per atom in nine of ten, but about one magnetic run in fifty ended in another state."}, "notes": ["A learned potential took the relaxation's first steps, and DFT finished it. No distortion of lower symmetry was looked for, except any that an order of spins or orbitals brings, so the crystal may be unstable against one.", "The values with spin–orbit coupling rest on a further run, with no atom moved. All the others leave it out.", "The hull is built from a list of measured and predicted phases of these elements, in the same method. Most of those were relaxed by a learned potential and then loosely by DFT, which in a few left the potential's cell as it was.", "In our tests the cohesive energies of 22 transition metals missed by 0.4 eV per atom on average, and a compound carries its elements' errors in proportion.", "A label such as Sn1 counts that element's sites, in the structure's order."], "values": {"formation_energy_eV_per_atom": -2.104, "energy_above_hull_meV_per_atom": 68, "cohesive_energy_eV_per_atom": 5.1, "band_gap_eV": 0.91, "gap_is_direct": true, "least_direct_gap_eV": 0.91, "density_g_per_cm3": 3.58, "volume_Å3_per_atom": 13.33, "magnetic_order": "none", "formation_energy_with_spin_orbit_eV_per_atom": -2.102, "band_gap_with_spin_orbit_eV": 0.9, "least_direct_gap_with_spin_orbit_eV": 0.9, "dimensions_of_bonding": 3, "is_polar": true, "nearest_neighbours_Å": {"P–O": 1.51, "Cr–O": 1.8, "Sn–O": 1.99}, "neighbours": {"Cr": "6 O (3 at 1.80 and 3 at 1.85 Å) [CrO₆ octahedron]", "Sn1 and Sn3": "6 O at 1.99 to 2.02 Å [SnO₆ octahedron, angles 84 to 93°]", "Sn2": "6 O (3 at 2.03 and 3 at 2.06 Å) [SnO₆ octahedron]", "P1 and P2": "4 O at 1.51 to 1.57 Å", "O1, O4, O5, O6, O7 and O8": "1 P at 1.51 to 1.53 Å and 1 Sn at 1.99 to 2.06 Å (P–O–Sn 136 to 154°)", "O2 and O3": "1 P at 1.57 Å and 1 Cr at 1.80 to 1.85 Å (P–O–Cr 147 to 159°)"}, "lowest_mixture_of_other_formulas": [{"formula": "SnP2O7", "space_group": "P-1", "share_of_atoms": 0.882, "formation_energy_eV_per_atom": -2.238, "structure_is_from": "the Materials Project"}, {"formula": "Cr5O12", "space_group": "Pbcn", "share_of_atoms": 0.1, "formation_energy_eV_per_atom": -1.969, "structure_is_from": "the Materials Project"}, {"formula": "O2", "space_group": "C2/m", "share_of_atoms": 0.018, "formation_energy_eV_per_atom": -0.028, "structure_is_from": "the Materials Project"}], "energy_above_that_mixture_meV_per_atom": 68}, "structure": {"cell": {"a": 8.418, "c": 22.153}, "sites": [["Cr", "3a", 0, 0, -0.0013], ["Sn", "3a", 0, 0, 0.211], ["Sn", "3a", 0, 0, 0.5], ["Sn", "3a", 0, 0, 0.7169], ["P", "9b", 0.0029, 0.2835, 0.106], ["P", "9b", 0.0131, 0.7214, 0.6067], ["O", "9b", 0.0098, 0.8088, 0.6657], ["O", "9b", 0.0003, 0.179, 0.047], ["O", "9b", 0.0088, 0.8326, 0.9506], ["O", "9b", 0.0602, 0.84, 0.2629], ["O", "9b", 0.0841, 0.8565, 0.5542], ["O", "9b", 0.1526, 0.453, 0.4323], ["O", "9b", 0.1865, 0.446, 0.8244], ["O", "9b", 0.2012, 0.4357, 0.1155]], "relaxed_in": "r²SCAN", "before_relaxation": {"source": "a calculated one from the Alexandria database", "space_group": "R3", "cell": {"a": 8.565, "c": 22.501}, "sites": [["Cr", "3a", 0, 0, 0], ["Sn", "3a", 0, 0, 0.2101], ["Sn", "3a", 0, 0, 0.5009], ["Sn", "3a", 0, 0, 0.7156], ["P", "9b", 0.0024, 0.2851, 0.1055], ["P", "9b", 0.0107, 0.7174, 0.6068], ["O", "9b", 0, 0.8028, 0.6651], ["O", "9b", 0.0052, 0.1885, 0.0472], ["O", "9b", 0.0078, 0.829, 0.9477], ["O", "9b", 0.0592, 0.8418, 0.2627], ["O", "9b", 0.0768, 0.8525, 0.5547], ["O", "9b", 0.1532, 0.4576, 0.4329], ["O", "9b", 0.1825, 0.4457, 0.8244], ["O", "9b", 0.1974, 0.4393, 0.1159]]}}, "notes_on_the_results": {"notes": ["Through its 6 O, Cr shares corners with 6 P. Through its 6 O, each Sn shares corners with 6 P. Through its 4 O, each P shares corners with 1 Cr and 3 Sn.", "The formation energy is relative to antiferromagnetic bcc Cr, grey Sn, black P (measured enthalpies usually start from red P or else from white P, which lies higher) and O₂ molecules.", "No other structure of this formula was found to lie lower.", "No lower state came from starting with parallel spins. The first, coarse run had moments, which died in the relaxation.", "Other spin states of Cr were relaxed from the one that is given, of a net 0 μB per Cr, with any net moment held. They kept its symmetry, so another distortion could lower them. The state of 2 μB lies 558 meV per Cr higher.", "The band gap is direct, at a point near k = (0, 0, 0.41). The conduction bands are as low at the zone-boundary point k = (0, 0, 1.5), to within 0.01 eV. Here k is in the reciprocal axes of the conventional cell.", "At its size, the gap in r²SCAN is typically 20 to 40% too narrow, by our tests, and can be under half the real one."]}, "run_times": {"relaxation_and_ground_state": ["The learned potential PET-OMat, first guess at the structure, which DFT may not use (34 atoms): 21 s on 4 vCPUs (AMD EPYC).", "r²SCAN single point, 7 runs (34 atoms): from 8 s (50 k-points, light settings) to 26 s (98 k-points, spin-polarised) on 16 vCPUs (AMD EPYC), summing to 1.9 min.", "r²SCAN single point (34 atoms, 3×3×3 k-mesh): 12 s on 4 vCPUs (AMD EPYC).", "r²SCAN relaxation, 3 runs (34 atoms, spin-polarised): from 32 s (50 k-points, 7 steps) to 86 s (98 k-points, 11 steps) on 16 vCPUs (AMD EPYC), summing to 3.3 min.", "r²SCAN single point with band energies, 2 runs (34 atoms, 4×4×4 k-mesh): 33 s (bands at 69 k-points) and 34 s (bands at 63 k-points) on 16 vCPUs (AMD EPYC).", "r²SCAN+SOC single point with band energies (34 atoms, 3×3×3 k-mesh, bands at 9 k-points): 27 s on 16 vCPUs (AMD EPYC).", "Together these used 1.9 vCPU-hours."]}}